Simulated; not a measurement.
{"formula": "Sc6Sn2As", "space_group": "P-62m", "property": "magnetic ground state among collinear orders", "method": {"name": "r²SCAN", "program": "dft", "known_error": "On metals with no moment on V to Ni or in an f shell in our tests, it told rightly whether a magnet has a net moment or is an antiferromagnet in 4 of 7, gave moments to 7 of 18 that have no magnetic order, and made weak magnets' moments several times too large. Its competing phases and elements may have used any of our builds. Put on one zero, their energies agreed within 0.13 meV per atom in nine of ten, but about one magnetic run in fifty ended in another state."}, "notes": ["The moments are spins alone, and a site's is that within a sphere whose radius is about 0.4 of its atom's shortest bond.", "A label such as Sc1 counts that element's sites, in the structure's order.", "The values with spin–orbit coupling rest on a further run, with no atom moved and the spins started along c. All the others leave it out.", "r²SCAN can give a metal moments that are too large, or that the real one lacks, and can choose the wrong order."], "caution": "Some of these results are doubtful; see the notes after them.", "values": {"magnetic_order": "ferromagnetic", "kind_of_order_is_decided_in_this_method": true, "net_moment_μB_per_formula_unit": 4.44, "magnetisation_T": 0.26, "site_moments_μB": {"Sc1": 0.4, "Sc2": 0.42, "Sn": -0.03, "As": -0.03}, "spin_polarisation_at_fermi_level_percent": -41, "with_spin_orbit": {"sizes_of_spin_moments_μB": {"Sc": 0.42}, "net_spin_moment_μB_per_formula_unit": 4.56}, "without_it_on_the_same_k_points": {"sizes_of_spin_moments_μB": {"Sc": 0.42}, "net_spin_moment_μB_per_formula_unit": 4.56}, "list_of_orders": [{"order": "parallel spins", "energy_meV_per_magnetic_atom": 0}, {"order": "spins opposed in 2/3 of the other Sc1–Sc2 pairs at 3.34 Å, none of the Sc2–Sc2 pairs at 3.92 Å and 2/3 of the Sc1–Sc2 pairs at 5.65 Å", "energy_meV_per_magnetic_atom": 5.9}, {"order": "spins opposed in all of the other Sc1–Sc2 pairs at 3.34 Å, none of the Sc2–Sc2 pairs at 3.92 Å and none of the Sc1–Sc2 pairs at 5.65 Å (0.3 μB on only 2/3 of the Sc)", "energy_meV_per_magnetic_atom": 11.8}]}, "structure": {"cell": {"a": 7.709, "c": 3.916}, "sites": [["Sc", "3f", 0.2498, 0, 0], ["Sc", "3g", 0.6011, 0, 0.5], ["Sn", "2c", "1/3", "2/3", 0], ["As", "1b", 0, 0, 0.5]], "relaxed_in": "r²SCAN", "starting_structure": "a calculated one from the Alexandria database"}, "ground_state": {"method": "r²SCAN", "program": "dft", "energy_above_hull_meV_per_atom": 29}, "notes_on_the_results": {"notes": ["By their coarse meshes of k-points, the list's energies can be several meV off.", "The polarisation is averaged over about 0.1 eV, and is negative since it favours the minority spin.", "This is the lowest state found from ten collinear starts. The list's distances and energies, per Sc, are from rougher runs with fewer k-points, on the structure relaxed from parallel spins. With the two compared states relaxed and with the full k-points, the best other state lies 5.1 meV per Sc higher. The list leaves out further states, from +12.5 up."]}}